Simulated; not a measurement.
{"formula": "Cu2O(PO4)", "space_group": "Pnnm", "property": "band gap and magnetic moments under pressure", "method": {"name": "r²SCAN, from cells of slightly less and more volume with the shape and atoms relaxed, at 0 K", "program": "dft", "known_error": "In our tests of r²SCAN on nine mostly stiff crystals without moments, the gap's dE/d ln V was on average 1.0 eV from the measured one and its dE/dP 7 meV per GPa, though a soft crystal's error per GPa can be many times that, and those tests say nothing of a magnet's slopes."}, "notes": ["The remaining notes are on the crystal's structure and ground state.", "r²SCAN can choose the wrong magnetic order, or give one to a crystal that really has none."], "caution": "Some of these results are doubtful; see the notes after them.", "structure": {"cell": {"a": 7.959, "b": 8.49, "c": 5.682}, "sites": [["Cu", "4e", 0, 0, 0.246], ["Cu", "4g", 0.3485, 0.1118, 0], ["P", "4g", 0.2732, 0.7482, 0], ["O", "4g", 0.1198, 0.0827, 0], ["O", "4g", 0.3705, 0.5852, 0], ["O", "4g", 0.4075, 0.8816, 0], ["O", "8h", 0.1686, 0.7578, 0.2226]], "relaxed_in": "r²SCAN", "starting_structure": "a calculated one from the Alexandria database"}, "values": {"gap_slope_with_pressure_meV_per_GPa": 3.8, "gap_slope_with_log_volume_eV": -0.34, "least_direct_gap_slope_with_log_volume_eV": -1.02, "log_moment_slope_with_log_volume": 0.16, "hydrostatic_bulk_modulus_GPa": 89.2}, "ground_state": {"method": "r²SCAN", "program": "dft", "energy_above_hull_meV_per_atom": 38, "band_gap_eV": 0.26, "magnetic_order": "antiferromagnetic"}, "notes_on_the_results": {"notes": ["With 1% less and more volume (steps of 0.01 in ln V), and the shape and atoms relaxed, in the same magnetic order, the pressure changes by +0.92 and −0.87 GPa, which is a bulk modulus of 89.2 GPa. Each 1% of volume changes a by 0.28%, b by 0.51% and c by 0.21%.", "The r²SCAN gap changes by +3 meV when squeezed and by −4 meV when stretched, so dE/d ln V is −0.34 eV and dE/dP is 3.8 meV per GPa.", "The least direct gap changes by +10 meV when squeezed and by −10 meV when stretched, so its dE/d ln V is −1.02 eV and its dE/dP is 11.4 meV per GPa.", "The integral of the spin density's size, which is 0.11 μB per atom, changes by −0.10% when squeezed and by +0.21% when stretched, so d ln m/d ln V is 0.16.", "Its elastic constants didn't settle whether the structure is mechanically stable, and these results are for it with its symmetry kept.", "A slope of under 1 eV in the volume is within the method's error, so even its sign is unsure.", "The remaining notes are on the crystal's structure and ground state.", "In its magnetic order, a distortion shifts atoms by up to 0.01 Å, which is averaged out in the structure that is given.", "Without a U, the gap in r²SCAN of a compound with moments on an open d shell can be several times too narrow."]}, "run_times": {"this_property": ["r²SCAN relaxation in a fixed cell, 7 runs (64 atoms, 60 k-points, spin-polarised): from 73 s (3 steps) to 7.6 min (4 steps) on 16 vCPUs, summing to 25 min.", "r²SCAN single point with band energies, 3 runs (64 atoms, 60 k-points, spin-polarised): from 97 s (bands at 77 k-points) to 3.2 min (bands at 78 k-points) on 16 vCPUs, summing to 7.5 min.", "Together these used 8.6 vCPU-hours."]}}